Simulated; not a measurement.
{"formula": "Sr2ScGaO5", "space_group": "Cmc2_1", "property": "band gap under pressure", "method": {"name": "r²SCAN, from cells of slightly less and more volume with the shape and atoms relaxed, at 0 K", "program": "dft", "known_error": "In our tests of r²SCAN on nine mostly stiff crystals without moments, the gap's dE/d ln V was on average 1.0 eV from the measured one and its dE/dP 7 meV per GPa, though a soft crystal's error per GPa can be many times that."}, "notes": ["The remaining notes are on the crystal's structure and ground state.", "The gap in r²SCAN is typically 20 to 30% too narrow, by our tests."], "caution": "Some of these results are doubtful; see the notes after them.", "structure": {"cell": {"a": 3.283, "b": 14.19, "c": 10.525}, "sites": [["Sr", "4a", 0, 0.1068, 0], ["Sr", "4a", 0, 0.1369, 0.364], ["Sc", "4a", 0, 0.2146, 0.6515], ["Ga", "4a", 0, 0.4498, 0.2341], ["O", "4a", 0, 0.0479, 0.6465], ["O", "4a", 0, 0.2863, 0.0243], ["O", "4a", 0, 0.3194, 0.2836], ["O", "4a", 0, 0.3522, 0.6749], ["O", "4a", 0, 0.496, 0.8897]], "relaxed_in": "r²SCAN", "starting_structure": "a calculated one from the Alexandria database"}, "values": {"gap_slope_with_pressure_meV_per_GPa": null, "gap_slope_with_log_volume_eV": null, "least_direct_gap_slope_with_log_volume_eV": null, "hydrostatic_bulk_modulus_GPa": 83.0}, "ground_state": {"method": "r²SCAN", "program": "dft", "energy_above_hull_meV_per_atom": 64, "band_gap_eV": 3.88, "magnetic_order": "none"}, "notes_on_the_results": {"notes": ["With 2% less and more volume (steps of 0.02 in ln V), and the shape and atoms relaxed, the pressure changes by +1.78 and −1.53 GPa, which is a bulk modulus of 83.0 GPa. Each 1% of volume changes a by 0.20%, b by 0.22% and c by 0.58%.", "The r²SCAN gap changes by +51 meV when squeezed and by −59 meV when stretched. Those make no single slope. The squeezed side alone gives a dE/d ln V of −2.53 eV and the stretched side −2.95, and neither counts as a result.", "The least direct gap changes by +51 meV when squeezed and by −59 meV when stretched. Those make no single slope. The squeezed side alone gives a dE/d ln V of −2.53 eV and the stretched side −2.95, and neither counts as a result.", "The remaining notes are on the crystal's structure and ground state.", "The crystal lies 64 meV per atom above another structure of this formula, one from the Materials Project in space group Ima2."]}, "run_times": {"this_property": ["r²SCAN relaxation in a fixed cell, 8 runs (18 atoms, 180 k-points): from 21 s (3 steps) to 62 s (5 steps) on 16 vCPUs, summing to 4.8 min.", "r²SCAN single point with band energies, 3 runs (18 atoms, 81 k-points, bands at 26 k-points): 26 to 27 s each on 4 vCPUs (Intel Xeon), summing to 79 s.", "Together these used 82 vCPU-minutes."]}}